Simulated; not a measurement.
{"material": "Al0.67Sc0.33N with P on 8.33% of the anion sites, stress-free", "series": ["Wurtzites with 4 P on anion sites, in a cell of 48 formula units, stress-free: the host changes", "Al0.67Sc0.33N with n P on anion sites, in a cell of 48 formula units, stress-free: the number n changes"], "method": "Plane-wave PAW DFT in our DFT code, with static nuclei, in a neutral periodic cell of 48 formula units, Al32Sc16P4N44. Structures were searched with the learned potential PET-MAD, which also proposed the steps, and relaxed on r²SCAN+rVV10's forces at the k-point (¼, ¼, ¼). Values in r²SCAN, PBEsol and LDA are each relaxed again in that functional, on its own lattice, and HSE06's are single points on the r²SCAN+rVV10 structures. Energies, gaps and charges are taken on four k-points that include Γ, after a search for lower electronic states, which also tries spin in the main method, and in the others if the gap is narrow. A gap is between the last filled and the first empty level there, a defect's included. The smooth cutoff is centred at 570 eV, or 510 eV in HSE06. The cell's size and c/a are free, and it keeps its hexagonal shape. The cations are in one fixed quasi-random arrangement. Coordinations are Hoppe's effective ones, with their weighted bond lengths. The dopants' and vacancies' sites aren't searched again in the reversed state, so it can differ in energy. Uniform reversal is a climbing elastic band on which the columns of atoms along c are held in step. The atoms are otherwise free. A barrier is its top over the starting state. That top wasn't tested for a second unstable direction, so a lower way may lie beside it. The polarisation is half the charge that a reversal moves along c, by Berry phases. Those phases, and the images' and the reversed state's energies, are at (¼, ¼, ¼). The steepest slope is the field along c at which the band's own path would run downhill throughout. Nothing is relaxed in a field, so it only estimates the intrinsic coercive field. Real films switch by nuclei and moving walls, at lower fields. The free path holds no atoms, and its barrier depends on the cell's size. It was searched with PET-MAD, on which its way between the saddles rests. The other methods have only the saddle that is highest in the main one.", "known_errors": ["The checks against measurements give mean differences, for r²SCAN+rVV10 unless another method is named. Our marks were set beforehand. A value's is in brackets, and changes between compositions or stresses have to be within 50% of their size, with 80% going the right way.", "The polarisation, against the remanent one of AlScN, AlBN, AlYN, AlGdN, GaScN and ZnMgO films: 7% off on 15 values (mark 10%); the changes are 37% off; 6 of 6 go the right way. This met our marks.", "The steepest slope of a uniform reversal's energy against its polarisation, in stress-free cells, against alloy films' coercive fields: 4.0 times as large on 9 values (mark 50%). This missed our marks. In clamped AlScN it's 6 times. Films switch by nuclei and moving walls.", "That slope's relative changes, against those of coercive fields: the changes are 39% off; 12 of 14 go the right way. This met our marks.", "Barriers have no measured values. Other dopants weren't checked, nor the effects of vacancies.", "VASP's r²SCAN+rVV10 differs by 1% on 6 barriers (of 228 meV per formula unit on average).", "In undoped crystals, on 24 barriers (of 409 meV per formula unit on average), the differences from the RPA are 3% for r²SCAN+rVV10, 4% for r²SCAN, 8% for PBEsol, 4% for LDA and 2% for HSE06.", "The free path is searched twice, the second time harder, and the lower sound one is kept. ", "Our DFT code warns that the Berry phases' mesh is coarse, but 2×2×4 k-points changed 7 polarisations by 0.2% at most.", "Another quasi-random arrangement of the dopants changed 12 uniform barriers by 4% on average, and 19 meV per formula unit at most."], "starting_state": {"r²SCAN+rVV10": {"a_A": 3.317, "c_A": 5.093, "c_over_a": 1.535, "mean_u": 0.3949, "least_and_most_buckling_of_a_column_A": [0.04, 0.69], "volume_per_cation_site_A3": 24.26, "by_element": {"Al": {"coordination": 3.8, "bond_A": 1.913, "bader_charge_e": 2.48}, "Sc": {"coordination": 3.8, "bond_A": 2.114, "bader_charge_e": 1.87}, "N": {"coordination": 3.8, "bond_A": 1.948, "bader_charge_e": -2.29}, "P": {"coordination": 4.4, "bond_A": 2.393, "bader_charge_e": -2.06}}}, "gap_eV": {"r²SCAN+rVV10": 2.25, "HSE06": 2.9}}, "uniform_reversal": {"by the layered hexagonal structure": {"motion": "Each buckled layer flattens, and buckles the other way.", "barrier_meV_per_formula_unit": {"r²SCAN+rVV10": 191.8, "r²SCAN": 201.4, "PBEsol": 146.8, "LDA": 140.3, "HSE06": 193.2}, "polarisation_uC_per_cm2": {"r²SCAN+rVV10": 105.0, "r²SCAN": 105.2, "PBEsol": 103.8, "LDA": 105.0}, "steepest_slope_as_a_field_there_and_back_MV_per_cm": {"r²SCAN+rVV10": [22.7, 22.3], "r²SCAN": [23.7, 23.3], "PBEsol": [18.3, 17.7], "LDA": [17.9, 17.5]}, "reversed_state's_energy_meV_per_formula_unit": {"r²SCAN+rVV10": 10.7, "r²SCAN": 11.2, "PBEsol": 9.3, "LDA": 8.6}, "r²SCAN+rVV10": {"anions'_mean_travel_against_the_cations_A": 1.066, "effective_charge_of_an_anion_over_that_travel_e": -2.98, "images": {"charge_switched_uC_per_cm2": [0.0, 5.7, 13.7, 25.9, 44.7, 72.4, 108.7, 141.5, 167.0, 184.7, 196.6, 204.5, 210.0], "energy_meV_per_formula_unit": [0.0, 8.3, 33.1, 74.7, 127.3, 173.4, 191.7, 175.2, 132.1, 82.8, 43.1, 18.9, 10.7], "largest_force_left_eV_per_A": 0.07}}, "top": {"r²SCAN+rVV10": {"a_A": 3.475, "c_A": 4.426, "c_over_a": 1.274, "mean_u": 0.5028, "least_and_most_buckling_of_a_column_A": [-0.03, 0.01], "volume_per_cation_site_A3": 23.14, "by_element": {"Al": {"coordination": 4.0, "bond_A": 1.968, "bader_charge_e": 2.49}, "Sc": {"coordination": 4.5, "bond_A": 2.143, "bader_charge_e": 1.84}, "N": {"coordination": 4.2, "bond_A": 2.004, "bader_charge_e": -2.31}, "P": {"coordination": 4.7, "bond_A": 2.346, "bader_charge_e": -1.98}}}, "gap_eV": {"r²SCAN+rVV10": 1.27, "HSE06": 1.83}}}}, "lowest_free_path_found": {"search": "PET-MAD relaxed 10 paths, towards 1 reversed state. The one that was kept, by its r²SCAN+rVV10 top, began as the route by the layered hexagonal structure, taken by single columns. It has 19 high summits in PET-MAD, of which r²SCAN+rVV10 refined 1.", "barrier_meV_per_formula_unit": {"r²SCAN+rVV10": 57.0, "r²SCAN": 54.7, "PBEsol": 56.0, "LDA": 57.4, "HSE06": 54.3}, "r²SCAN+rVV10": {"barrier_eV_per_cell": 2.74, "barrier_over_the_lowest_uniform_one": 0.3, "columns_at_the_top": {"under a fifth of the way": 6, "on their way": 2, "over four fifths of the way": 16}}, "top": {"r²SCAN+rVV10": {"a_A": 3.329, "c_A": 5.116, "c_over_a": 1.537, "mean_u": 0.5401, "least_and_most_buckling_of_a_column_A": [-0.7, 0.66], "volume_per_cation_site_A3": 24.54, "by_element": {"Al": {"coordination": 3.7, "bond_A": 1.908, "bader_charge_e": 2.48}, "Sc": {"coordination": 3.8, "bond_A": 2.114, "bader_charge_e": 1.88}, "N": {"coordination": 3.7, "bond_A": 1.944, "bader_charge_e": -2.3}, "P": {"coordination": 4.3, "bond_A": 2.385, "bader_charge_e": -2.08}}}, "gap_eV": {"r²SCAN+rVV10": 2.09, "HSE06": 2.75}}}, "changes": {"from": "AlN with Sc on 33.3% of the cation sites, stress-free", "the barrier to uniform reversal by the layered hexagonal structure, in meV per formula unit": {"r²SCAN+rVV10": 110.0, "r²SCAN": 110.2, "PBEsol": 94.1, "LDA": 94.3, "HSE06": 112.9, "methods_agree_on_the_sign": "yes"}, "the barrier on the lowest free path found, in meV per formula unit": {"r²SCAN+rVV10": -3.0, "r²SCAN": -3.4, "PBEsol": -0.9, "LDA": 0.6, "HSE06": -2.6, "methods_agree_on_the_sign": "too close to tell"}, "the polarisation that reverses by the layered hexagonal structure, in μC/cm²": {"r²SCAN+rVV10": -5.5, "r²SCAN": -6.1, "PBEsol": -4.6, "LDA": -3.6, "methods_agree_on_the_sign": "yes"}}, "r²SCAN+rVV10_structure_at_the_top_by_the_layered_hexagonal_structure": {"cell_A": [[10.424, 0.0, 0.0], [0.0, 12.037, 0.0], [0.0, 0.0, 8.853]], "fractional_positions": {"Al": "0.9970 0.0120 0.9699; 0.1488 0.2577 0.9667; 0.9938 0.1640 0.2193; 0.9935 0.0094 0.4759; 0.1326 0.2605 0.4794; 0.9903 0.1696 0.7260; 0.1498 0.4211 0.7245; 0.9885 0.6704 0.2175; 0.1385 0.9142 0.2262; 0.9831 0.5007 0.4756; 0.9865 0.6658 0.7254; 0.1370 0.9132 0.7195; 0.3233 0.1985 0.2005; 0.5072 0.4161 0.2232; 0.5272 0.2563 0.4710; 0.3346 0.4917 0.9710; 0.5157 0.7401 0.9636; 0.5328 0.9041 0.2072; 0.5440 0.7495 0.4849; 0.5367 0.9019 0.7389; 0.8334 0.2481 0.9683; 0.6731 0.1628 0.2266; 0.6771 0.0003 0.4738; 0.8318 0.2464 0.4782; 0.6742 0.1647 0.7205; 0.8325 0.4114 0.7206; 0.6690 0.4976 0.9711; 0.8403 0.9230 0.2343; 0.6765 0.4983 0.4768; 0.8321 0.7547 0.4754; 0.6829 0.6620 0.7269; 0.8385 0.9218 0.7119", "Sc": "0.1555 0.4200 0.2201; 0.9891 0.5008 0.9675; 0.1561 0.7574 0.9733; 0.1299 0.7503 0.4723; 0.3283 0.0016 0.9773; 0.5132 0.2555 0.9791; 0.3442 0.9219 0.4748; 0.3275 0.2011 0.7346; 0.5126 0.4210 0.7238; 0.3410 0.6663 0.2057; 0.3314 0.4692 0.4748; 0.3328 0.6658 0.7400; 0.6803 0.0035 0.9732; 0.8277 0.4066 0.2259; 0.8310 0.7616 0.9702; 0.6775 0.6612 0.2219", "N": "0.9938 0.0070 0.2291; 0.1457 0.2496 0.2132; 0.9895 0.1683 0.4797; 0.1371 0.4165 0.4779; 0.9925 0.0079 0.7203; 0.1362 0.2639 0.7349; 0.9931 0.1701 0.9695; 0.1677 0.4198 0.9699; 0.9859 0.5142 0.2265; 0.1450 0.7531 0.2206; 0.9717 0.6563 0.4807; 0.1365 0.9172 0.4747; 0.9895 0.5024 0.7215; 0.1428 0.7525 0.7269; 0.9905 0.6683 0.9687; 0.1469 0.9284 0.9750; 0.5146 0.2553 0.2243; 0.5230 0.4137 0.4737; 0.5234 0.2505 0.7268; 0.3192 0.1900 0.9763; 0.5040 0.4295 0.9753; 0.3428 0.4864 0.2216; 0.5153 0.7515 0.2158; 0.5427 0.8994 0.4794; 0.3200 0.4866 0.7268; 0.5271 0.7436 0.7363; 0.3429 0.6602 0.9706; 0.5203 0.8988 0.9706; 0.6775 0.0003 0.2312; 0.8337 0.2349 0.2286; 0.6742 0.1632 0.4739; 0.8309 0.4095 0.4808; 0.6798 0.0025 0.7189; 0.8308 0.2490 0.7210; 0.6818 0.1704 0.9768; 0.8198 0.4055 0.9683; 0.6608 0.4922 0.2274; 0.8425 0.7644 0.2319; 0.6842 0.6593 0.4807; 0.8383 0.9202 0.4766; 0.6860 0.5052 0.7230; 0.8326 0.7583 0.7181; 0.6710 0.6544 0.9706; 0.8506 0.9284 0.9738", "P": "0.3426 0.0039 0.2377; 0.3279 0.1770 0.4583; 0.3412 0.9955 0.7153; 0.3457 0.6798 0.4725"}}, "run_times": ["one route's r²SCAN+rVV10 relaxations and elastic bands in our DFT code, with starts and steps from PET-MAD (96 atoms): 1,710 s on 8 vCPUs (Intel Xeon).", "a search for paths with PET-MAD, and its r²SCAN+rVV10 saddles in our DFT code, 2 runs (96 atoms): 2,618 to 5,251 s each on 16 vCPUs (AMD EPYC, Intel Xeon).", "r²SCAN+rVV10 single points in our DFT code, with a search for lower electronic states and Bader charges (96 atoms): 593 s on 8 vCPUs (AMD EPYC).", "the phases, bands and saddle relaxed again in r²SCAN, in our DFT code, with steps from PET-MAD (96 atoms): 409 s on 8 vCPUs (AMD EPYC).", "r²SCAN single points in our DFT code, with a search for lower electronic states (96 atoms): 385 s on 8 vCPUs (Intel Xeon).", "the phases, bands and saddle relaxed again in PBEsol, in our DFT code, with steps from PET-MAD (96 atoms): 619 s on 8 vCPUs (Intel Xeon).", "PBEsol single points in our DFT code, with a search for lower electronic states (96 atoms): 436 s on 8 vCPUs (Intel Xeon).", "the phases, bands and saddle relaxed again in LDA, in our DFT code, with steps from PET-MAD (96 atoms): 542 s on 8 vCPUs (Intel Xeon).", "LDA single points in our DFT code, with a search for lower electronic states (96 atoms): 125 s on 8 vCPUs (Intel Xeon).", "HSE06 single points in our DFT code, with a search for lower electronic states (96 atoms): 82 s on one H100.", "r²SCAN+rVV10 single points in our DFT code, with a search for lower electronic states and Berry phases (96 atoms): 491 s on 8 vCPUs (Intel Xeon).", "r²SCAN single points in our DFT code, with a search for lower electronic states and Berry phases (96 atoms): 520 s on 8 vCPUs (Intel Xeon).", "PBEsol single points in our DFT code, with a search for lower electronic states and Berry phases (96 atoms): 100 s on 8 vCPUs (Intel Xeon).", "LDA single points in our DFT code, with a search for lower electronic states and Berry phases (96 atoms): 87 s on 8 vCPUs (Intel Xeon)."]}